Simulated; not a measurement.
{"formula": "CaIn2F8", "space_group": "C2/m", "property": "Seebeck coefficient against doping and temperature", "of": {"carriers": "holes"}, "method": {"name": "Boltzmann equation at a constant relaxation time, on r²SCAN's bands with spin–orbit coupling", "program": "The DFT code and BoltzTraP2 26.3.1", "known_error": "In our only tests with gaps over 1 eV in r²SCAN, on three oxides and TiCoSb, whose gaps reach 2.2 eV, it fell short of all 14 measured coefficients, typically by a third."}, "notes": ["BoltzTraP2 interpolated the bands from 131 k-points that symmetry leaves distinct, and misses further points near the edges by about 1 meV.", "Each mass is that of one parabolic band with as many holes and the same conductivity or Seebeck coefficient.", "The values without an axis are for grains of all orientations side by side. In so low a symmetry the axes are the conductivity's principal ones, which are found anew at each doping and temperature.", "While one sign of carrier conducts, the coefficient depends on how the relaxation time changes with energy, and not on its length. The second set of values has scattering in proportion to the density of states, which in doped crystals missed measurements by more, nearly always falling short, and sometimes had the wrong sign.", "Doping only moves the Fermi level in the static crystal's bands, which is crude at 10²¹ per cm³. Phonon drag and polarons are left out, and whether the crystal can be so doped or so heated isn't calculated.", "The remaining notes are on the crystal's structure and ground state.", "The gap of a halide in r²SCAN is typically 25 to 35% too narrow, by our tests."], "caution": "Some of these results are doubtful; see the notes after them.", "values": {"net_doping_per_cm3": [1e+18, 1e+19, 1e+20, 1e+21], "seebeck_coefficient_microvolt_per_K": {"300 K": [829, 630, 432, 234], "600 K": [886, 688, 489, 291], "900 K": [919, 721, 522, 324]}, "seebeck_coefficient_with_scattering_by_density_of_states_microvolt_per_K": {"300 K": [798, 599, 401, 206], "600 K": [872, 674, 476, 278], "900 K": [914, 716, 517, 320]}, "seebeck_coefficient_by_axis_microvolt_per_K": {"best conducting": {"300 K": [825, 627, 429, 231], "600 K": [885, 686, 488, 290], "900 K": [919, 721, 522, 324]}, "second": {"300 K": [844, 645, 447, 250], "600 K": [895, 697, 499, 300], "900 K": [921, 723, 524, 326]}, "third": {"300 K": [820, 622, 423, 224], "600 K": [877, 679, 480, 282], "900 K": [917, 718, 520, 322]}}, "conductivity_over_relaxation_time_1e18_per_ohm_m_s": {"300 K": [0.0025, 0.025, 0.24, 2.3], "600 K": [0.0015, 0.015, 0.15, 1.5], "900 K": [0.0011, 0.011, 0.11, 1.1]}, "conductivity_over_relaxation_time_by_axis_1e18_per_ohm_m_s": {"best conducting": {"300 K": [0.0034, 0.033, 0.33, 3.1], "600 K": [0.002, 0.02, 0.2, 2.0], "900 K": [0.0015, 0.015, 0.15, 1.5]}, "second": {"300 K": [0.002, 0.02, 0.2, 1.9], "600 K": [0.0014, 0.014, 0.14, 1.4], "900 K": [0.0011, 0.011, 0.11, 1.1]}, "third": {"300 K": [0.002, 0.02, 0.2, 1.9], "600 K": [0.0012, 0.012, 0.12, 1.1], "900 K": [0.00084, 0.0084, 0.084, 0.81]}}, "fermi_level_below_the_valence_band_top_eV": {"300 K": [-0.2, -0.14, -0.08, -0.02], "600 K": [-0.45, -0.33, -0.21, -0.09], "900 K": [-0.72, -0.54, -0.36, -0.18]}, "conductivity_mass_in_electron_masses": {"300 K": [11, 11, 12, 12], "600 K": [18, 18, 18, 19], "900 K": [25, 25, 25, 25]}, "seebeck_mass_in_electron_masses": {"300 K": [13, 13, 13, 13], "600 K": [10, 10, 10, 10], "900 K": [9.0, 9.0, 9.0, 8.9]}, "highest_power_factor_over_relaxation_time_1e10_W_per_m_K2_s": {"300 K": 13, "600 K": 13, "900 K": 12}, "doping_at_that_power_factor_per_cm3": {"300 K": 1e+21, "600 K": 1e+21, "900 K": 1e+21}, "seebeck_coefficient_at_that_power_factor_microvolt_per_K": {"300 K": 234, "600 K": 291, "900 K": 324}, "gap_of_these_bands_eV": 5.46}, "structure": {"cell": {"a": 8.886, "b": 6.689, "c": 5.512, "beta": 103.21}, "sites": [["Ca", "2a", 0, 0, 0], ["In", "4i", 0.3192, 0, 0.5561], ["F", "4i", 0.1883, 0, 0.811], ["F", "4i", 0.438, 0, 0.2683], ["F", "8j", 0.1433, 0.1921, 0.3206]], "relaxed_in": "r²SCAN", "starting_structure": "a calculated one from the Alexandria database"}, "ground_state": {"method": "r²SCAN", "program": "dft", "energy_above_hull_meV_per_atom": 33, "magnetic_order": "none"}, "notes_on_the_results": {"notes": ["The holes are so heavy that they may hop rather than move in bands, which the calculation assumes.", "The bands have a gap of 5.46 eV, against a gap of 5.46 eV without spin–orbit coupling.", "Within 0.3 eV of their top, the valence bands have maxima at the zone-boundary point k = (0, 0, 0.5) (one valley), at a point near k = (0, 0, 0.21) (2 valleys, 0.02 eV lower), at Γ (one valley, 0.13 eV lower), at Γ (one valley, 0.17 eV lower) and further off at other points. Here k is in the reciprocal axes of the conventional cell. Valleys with a barrier of under 15 meV between them count as one.", "The highest power factor is sought among the dopings of 10¹⁷ to 10²¹ per cm³ that give the coefficient the carriers' own sign, and leave the Fermi level within 0.5 eV of the gap. At 300, 600 and 900 K it is still rising at one of those limits."]}, "run_times": {"this_property": ["r²SCAN+SOC single point with band energies, 3 runs (11 atoms, 60 k-points): from 9 s (bands at 18 k-points) to 19 s (bands at 72 k-points) on 16 vCPUs (AMD EPYC), summing to 42 s.", "BoltzTraP2, band interpolation and Boltzmann transport (11 atoms, 15 bands, 131 irreducible k-points): 8 s on 4 vCPUs (Intel Xeon).", "BoltzTraP2, band interpolation and search for valleys (11 atoms, 15 bands, 131 irreducible k-points): 3 s on 4 vCPUs (Intel Xeon).", "Together these used 12 vCPU-minutes."]}}